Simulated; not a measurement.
{"material": "amorphous As₁₈Ge₁₄Ga₆Se₆₂", "family": "infrared chalcogenide glasses", "design": {"base": "Se", "second": "Ga", "second_percent": 6, "third": "As", "third_percent": 18, "fourth": "Ge", "fourth_percent": 14}, "nominal_atomic_percent": {"As": 18.0, "Ga": 6.0, "Ge": 14.0, "Se": 62.0}, "method": "One cell of this glass, which learned potentials quenched from the melt and DFT then relaxed. One cell's values scatter about the glass's. The melts were cooled under a load, which was chosen to bring six trial glasses near their measured densities. So fast a quench leaves more disorder than a real glass has, and the composition may really crystallise or unmix. VASP then calculated the cells in r²SCAN+rVV10 at one k-point, without spin. A learned potential proposes how the ions follow a strain or a field, and directions in which it slides are pinned. That can leave one cell's modulus a fifth too high. The moduli are Voigt's averages, an upper bound. Neighbours are counted within 0.4 Å of the sum of their covalent radii but not across four-membered rings, and their means are over the atoms. The mean bond length averages each kind of bond's median. The formation energy is from the elements' crystals and molecules, with no correction. The electrons' responses are plain r²SCAN's. The spectrum is of independent electrons on a finer mesh, with the empty bands raised by HSE06's shift. Tauc's line is fitted where α is 100,000 to 400,000 per cm. The index is at 1550 nm, from that spectrum alone. The index leaves out the defects' absorption, below the Tauc gap or under 0.25 eV in r²SCAN. A nearly gapless cell's index can be a fifth from the others'.", "check_against_measurements": {"summary": "Against measurements on chalcogenide films and glasses, this method's mean error, and its root-mean-square error in a change, were: density 3% low and 4% (32 cases, and 1 with no value); Young's modulus 14% low and 20% (32 cases); index 7% high and 11% (18 cases); dielectric constant κ 4% high and 24% (8 cases, and 2 with no value); Tauc gap 22% low and 29% (27 cases). Over amorphous materials of all sorts, they were 1% high and 2% for 50 bond lengths, and 1% high and 13% for 53 coordination numbers. Between like materials the Tauc gap did no better than predicting no change. There were too few cases to judge dielectric constant κ. No formation energy or thermal conductivity was compared.", "properties": {"density": {"bar": "met", "least_change_taken_as_resolved": "10%"}, "Young's modulus": {"bar": "missed, with an error in a change of 20%, against a bar of 13% and 44% for predicting no change", "least_change_taken_as_resolved": "22%"}, "refractive index": {"bar": "missed, with an error in a change of 11%, against a bar of 3.5% and 22% for predicting no change", "least_change_taken_as_resolved": "13%"}, "mean bond length": {"bar": "missed, with an error in a change of 2.7% among films, against a bar of 2% and 22% for predicting no change", "least_change_taken_as_resolved": "4%"}, "mean coordination number": {"bar": "missed, with an error in a change of 13% (15% among films), against a bar of 10% and 69% for predicting no change", "least_change_taken_as_resolved": "17%"}}, "failed": {"Tauc gap, between like materials": "an error in a change of 29%, against a bar of 9% and 24% for predicting no change"}}, "atoms_in_the_cell": {"As": 18, "Ga": 6, "Ge": 14, "Se": 62}, "density_g_per_cm3": 4.194, "youngs_modulus_gpa": 13.306, "mean_coordination": 2.64, "mean_bond_length_angstrom": 2.407, "formation_energy_ev_per_atom": -0.195, "static_dielectric_constant": 8.616, "refractive_index": 2.516, "tauc_gap_ev": 1.79, "bulk_modulus_gpa": 11.196, "shear_modulus_gpa": 5.11, "electronic_dielectric_constant": 6.168, "hse06_gap_between_levels_at_gamma_ev": 1.825, "failures": [], "structure_from_the_learned_potential": {"cubic_cell_side_angstrom": 14.407, "positions_angstrom": {"As": [[9.712, 7.899, 2.746], [1.358, 4.775, 2.9], [7.711, 5.52, 13.774], [4.22, 4.664, 0.724], [3.864, 13.844, 7.28], [3.781, 13.586, 4.753], [11.935, 7.175, 3.505], [6.868, 6.503, 4.742], [5.087, 1.069, 1.191], [10.331, 11.866, 1.322], [10.194, 0.971, 14.2], [13.869, 3.951, 6.844], [14.185, 10.125, 4.871], [13.047, 12.888, 10.18], [9.3, 2.156, 9.244], [9.979, 8.939, 8.315], [5.074, 12.25, 12.46], [3.221, 13.757, 0.843]], "Ga": [[11.648, 5.53, 8.533], [1.643, 7.298, 5.345], [9.527, 12.636, 9.467], [11.855, 10.178, 11.568], [0.763, 5.192, 10.801], [14.252, 7.708, 1.56]], "Ge": [[0.703, 0.284, 8.333], [11.38, 1.019, 2.825], [10.455, 3.491, 12.049], [2.362, 7.048, 13.263], [7.688, 8.743, 5.499], [7.095, 13.306, 7.795], [3.175, 3.053, 9.505], [4.595, 9.009, 4.143], [12.741, 13.397, 5.343], [0.6, 0.653, 2.934], [6.214, 2.611, 7.932], [13.242, 7.757, 12.374], [7.37, 12.615, 0.439], [5.866, 7.758, 12.581]], "Se": [[7.804, 7.939, 13.928], [12.562, 11.22, 6.259], [14.145, 5.706, 8.576], [8.845, 5.825, 3.599], [2.403, 6.964, 10.927], [12.698, 5.939, 1.55], [9.876, 9.243, 4.768], [10.103, 6.916, 9.608], [13.399, 5.417, 12.408], [13.479, 8.84, 10.332], [6.158, 5.523, 11.888], [3.573, 3.844, 2.909], [5.208, 11.908, 7.62], [14.065, 8.233, 6.261], [13.328, 2.357, 3.129], [13.065, 12.032, 12.413], [4.567, 2.625, 13.883], [1.913, 4.961, 14.358], [12.021, 2.25, 13.329], [3.713, 8.124, 6.171], [9.144, 12.353, 7.104], [1.38, 0.925, 0.731], [3.09, 13.553, 12.877], [5.59, 7.275, 2.855], [9.281, 11.883, 13.591], [9.68, 10.337, 10.387], [8.449, 12.664, 2.552], [11.443, 3.37, 9.794], [3.011, 10.398, 2.998], [1.817, 12.654, 7.864], [11.412, 8.718, 13.447], [6.763, 0.33, 14.016], [10.599, 14.269, 4.722], [13.936, 12.959, 3.304], [11.712, 4.806, 6.242], [3.743, 10.539, 11.449], [2.16, 0.994, 4.663], [6.762, 0.853, 6.415], [8.533, 2.217, 11.554], [1.802, 3.123, 11.365], [0.071, 0.375, 10.593], [4.731, 4.025, 6.723], [5.145, 1.82, 9.931], [9.975, 5.623, 12.881], [13.129, 0.626, 7.01], [1.868, 7.204, 2.839], [1.443, 4.849, 5.453], [6.366, 10.478, 4.583], [7.619, 8.771, 7.881], [0.636, 8.655, 13.852], [12.855, 9.352, 2.732], [9.624, 2.221, 1.827], [8.058, 4.026, 8.366], [11.027, 14.133, 10.455], [2.521, 11.559, 5.008], [4.188, 8.102, 14.256], [7.445, 13.727, 10.071], [11.851, 13.936, 0.933], [5.565, 9.263, 10.737], [2.013, 2.144, 7.632], [5.499, 11.217, 0.255], [3.891, 5.164, 8.616]]}}, "structure_relaxed_by_dft": {"cubic_cell_side_angstrom": 14.488, "positions_angstrom": {"As": [[9.636, 7.88, 2.557], [1.807, 4.825, 2.955], [7.574, 5.365, 13.737], [4.245, 4.697, 0.303], [3.72, 14.252, 7.35], [3.742, 13.759, 4.854], [11.86, 7.141, 3.431], [6.668, 6.725, 4.58], [5.077, 1.107, 1.016], [10.22, 12.241, 2.018], [10.1, 1.498, 0.371], [13.769, 3.757, 6.648], [14.29, 9.89, 4.794], [13.511, 12.78, 10.255], [9.698, 1.867, 9.503], [10.21, 8.718, 8.301], [5.104, 12.265, 12.523], [3.209, 13.862, 0.712]], "Ga": [[11.724, 5.31, 8.682], [1.834, 7.199, 5.241], [9.757, 12.363, 9.066], [11.738, 10.332, 11.585], [0.665, 5.229, 10.737], [14.374, 7.609, 1.576]], "Ge": [[0.551, 0.832, 8.551], [11.518, 0.982, 3.258], [10.571, 3.458, 12.315], [2.248, 7.084, 13.185], [7.7, 8.81, 5.471], [7.039, 13.343, 7.935], [3.27, 3.211, 9.603], [4.58, 9.337, 4.248], [13.333, 13.358, 5.387], [0.579, 0.438, 2.819], [6.4, 2.553, 8.22], [13.243, 7.917, 12.401], [7.313, 12.678, 0.654], [5.788, 7.728, 12.537]], "Se": [[7.644, 7.773, 14.026], [12.725, 11.023, 6.088], [14.176, 5.508, 8.492], [8.668, 5.912, 3.554], [2.241, 7.073, 10.843], [12.832, 5.833, 1.598], [9.802, 9.362, 4.474], [10.398, 6.886, 9.835], [13.39, 5.56, 12.356], [13.599, 9.217, 10.49], [6.056, 5.499, 11.797], [4.044, 4.047, 2.603], [4.916, 12.309, 8.114], [14.168, 7.874, 6.016], [13.525, 2.244, 3.266], [12.136, 12.606, 12.19], [4.615, 2.564, 13.678], [1.856, 5.026, 14.332], [12.03, 2.665, 14.011], [3.7, 8.34, 6.192], [8.732, 12.064, 6.904], [1.44, 1.025, 0.68], [3.124, 13.63, 12.821], [5.591, 7.803, 2.732], [9.3, 11.681, 14.31], [9.652, 10.208, 10.227], [8.17, 13.117, 2.841], [11.696, 3.268, 10.186], [3.035, 10.726, 3.09], [1.572, 13.231, 7.904], [11.38, 8.841, 13.451], [6.794, 0.231, 14.03], [10.877, 13.981, 4.897], [13.99, 12.843, 2.896], [11.463, 4.532, 6.447], [3.782, 10.544, 11.485], [2.045, 0.992, 4.601], [6.872, 0.853, 6.616], [9.007, 1.732, 11.831], [1.831, 3.25, 11.424], [14.422, 0.487, 10.821], [5.104, 4.094, 6.951], [5.137, 1.799, 10.098], [9.79, 5.615, 12.86], [13.012, 1.659, 7.523], [2.017, 7.311, 2.719], [2.155, 4.837, 5.32], [6.308, 10.696, 5.091], [7.949, 8.15, 7.754], [0.563, 8.668, 13.937], [12.896, 9.245, 2.679], [9.78, 2.431, 2.585], [8.349, 3.752, 8.817], [11.847, 13.361, 8.566], [2.381, 11.813, 5.082], [4.095, 8.128, 14.158], [7.971, 13.699, 10.084], [11.64, 14.194, 1.148], [5.597, 9.283, 10.727], [2.03, 2.484, 7.709], [5.43, 11.287, 0.296], [4.149, 5.281, 8.768]]}}, "run_times": ["melt and quench on a learned NEP in LAMMPS, and an anneal on PET-MAD-S 1.6, 6 runs (100 atoms): 705 to 1,237 s each on 4 vCPUs (AMD EPYC, Intel Xeon).", "r²SCAN+rVV10 relaxation in VASP, 6 runs (100 atoms): 417 to 2,350 s each on 16 vCPUs (AMD EPYC, Intel Xeon).", "r²SCAN response to a field in VASP, 4 runs (100 atoms): 1,750 to 2,297 s each on 16 vCPUs (AMD EPYC, Intel Xeon).", "r²SCAN+rVV10 force constants in VASP, 4 runs (100 atoms): 417 to 1,041 s each on 16 vCPUs (AMD EPYC, Intel Xeon).", "r²SCAN+rVV10 elastic constants in VASP, 6 runs (100 atoms): 791 to 1,282 s each on 16 vCPUs (AMD EPYC, Intel Xeon).", "HSE06 levels in VASP, 4 runs (100 atoms): 172 to 358 s each on 16 vCPUs (AMD EPYC, Intel Xeon).", "r²SCAN optical spectrum in VASP, 4 runs (100 atoms): 404 to 641 s each on 16 vCPUs (AMD EPYC, Intel Xeon)."]}